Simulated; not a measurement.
{"step": "CHOH* → CH* + OH*", "face": "Pt(111)", "about": "Part of a network of reactions for the thermal atomic layer deposition of Pt on itself. The slab was cut from the crystal at rev-vdW-DF2's lattice (a = 3.954 Å), and is 6.8 Å thick, with its lowest 50% of atoms held. In rev-vdW-DF2's tests of this slab with Cl, CO and an adatom, a finer k-mesh than the energies' moved an energy of adsorption by up to 0.02 eV (1.5%), a wider cell (where the site was the same) by 0.03 eV (1.7%), and more held layers by 0.04 eV (2.7%), where the percentages are of those energies' mean size.", "method": "Plane-wave PAW DFT in our DFT code. rev-vdW-DF2 made the structures and vibrations, from starts that learned potentials proposed, and r²SCAN+rVV10, optB88-vdW and RPBE are single points on those structures. optB88-vdW is close kin to rev-vdW-DF2, so their agreement shows little, and RPBE has no dispersion, so it binds large fragments too weakly. A star marks what is adsorbed. Each fragment is alone in its cell on a clean face, where a film that grows is crowded and rough. Energies are electronic, with no zero-point energy unless they say so. The slab is Pt76, with its lowest 38 atoms held, in a cell of 1.29 nm² by 22.5 Å, with a dipole correction. Its k-mesh is 2×2 shifted for structures and 3×3 shifted for energies, which are extrapolated from a Gaussian smearing of 0.2 eV. Each energy had a search for lower electronic states. rev-vdW-DF2's also tested for a magnet, and the other methods have spin only where it found one. Wavenumbers are with the slab held still, so by the reduced mass the stretch of a bond to one of its atoms is too low, by up to about half where that atom is much the lighter. Reactants and products are each at their lowest found, and apart, from runs that aren't among those timed here. Atoms count as bonded within 1.22 times the sum of their covalent radii plus 0.1 Å, and hollows of different stacking aren't told apart.", "search": "The learned potential PET-MAD began 18 scans and 40 guesses with the bonds half made, and refined the lowest, which it also tried at 24 other places. Another learned potential climbed from 32 copies of the lowest tops. DFT tried 1 of the lowest paths, and a lower one may exist. Moves between sites and conformers are taken to be faster than the step. One calculator jumped between all these structures, which is the likely cause of any warning on its trajectory's energy.", "known_errors": ["Against 15 barriers of small molecules on Ru, Rh, Ir and NiAl, derived from measurements (three are those of functionals that match molecular beams, one of them RPBE), the mean absolute error was 0.41 eV (46% of the mean size) in rev-vdW-DF2, 0.50 (55%) in r²SCAN+rVV10, 0.35 (39%) in optB88-vdW and 0.16 (18%) in RPBE. On average rev-vdW-DF2 put the 7 from the gas 0.56 eV (77%) too low, the 5 splittings on the surface 0.29 eV (31%) too low and the 3 recombinations 0.28 eV (22%) too high. In rev-vdW-DF2, 29 differences between them of over 0.2 eV (0.87 on average) were 58% off, and 86% had the right sign. So rev-vdW-DF2 missed our pass mark (0.2 eV and 25%, with differences under 50% off and 85% right in sign). RPBE met it. Trends between faces are barely tested. No measured case had a halogen, a precursor or a large ligand, or was on Mo or a silicide.", "A random 162 steps were searched again on PET-MAD alone, about three times as hard and from another seed. In rev-vdW-DF2 its top was over 0.1 eV lower (about 14% of a typical barrier) in 24, and that much higher in 11. Only 10 of the lower ones were converged saddles that lead to the products, and those were at most 0.5 eV lower.", "As a test of the program alone, VASP made r²SCAN+rVV10 single points on the same structures for 1099 steps of smaller fragments without spin. Its barriers differed from our DFT code's by a mean 0.004 eV (0.6% of their mean size), and by at most 0.03."], "outcome": "The top is a saddle that was converged on DFT's forces, with a negative curvature along its mode. DFT relaxations from its two sides gave the structures before and after it. Those could stop at 0.05 eV/Å, so either may be a shelf and no true minimum.", "top_above_the_reactants_eV": {"rev-vdW-DF2": 1.1, "r²SCAN+rVV10": 1.04, "optB88-vdW": 1.11, "RPBE": 1.22, "range": "0.18 eV, 16% of their mean size (0.07 eV without RPBE)"}, "reaction_energy_eV": {"rev-vdW-DF2": 0.23, "r²SCAN+rVV10": 0.03, "optB88-vdW": 0.27, "RPBE": 0.41, "range": "0.38 eV, 162% of their mean size (0.24 eV without RPBE)", "signs": "too near zero to tell"}, "rates": {"about": "By transition-state theory, at kT/h over the highest in free energy of the top and the two sides, with no tunnelling, diffusion or count of equivalent paths. Where two fragments meet, a constant is per site, and is to be multiplied by both coverages. The adsorbate's atoms vibrate harmonically on a rigid slab, with imaginary modes and those under 50 cm⁻¹ raised to that, which understates the entropy of what is loosely bound.", "°C": [200, 300, 400], "forward": {"rev-vdW-DF2_zero_point_change_to_the_top_eV": -0.08, "rev-vdW-DF2_prefactor_over_the_top_at_300_°C_per_s": "7.8e+12", "log10_rate_constant_per_s": {"rev-vdW-DF2": [1.9, 3.9, 5.3], "r²SCAN+rVV10": [2.6, 4.5, 5.8], "optB88-vdW": [1.8, 3.8, 5.2], "RPBE": [0.7, 2.9, 4.4], "range": [1.9, 1.6, 1.4], "range_without_RPBE": [0.8, 0.7, 0.6]}}, "backward": {"rev-vdW-DF2_zero_point_change_to_the_top_eV": -0.02, "rev-vdW-DF2_prefactor_over_the_top_at_300_°C_per_s": "1.4e+13", "log10_rate_constant_per_s": {"rev-vdW-DF2": [4.0, 5.7, 6.8], "r²SCAN+rVV10": [2.7, 4.5, 5.8], "optB88-vdW": [4.4, 6.0, 7.1], "RPBE": [4.7, 6.2, 7.3], "range": [2.0, 1.7, 1.5], "range_without_RPBE": [1.7, 1.5, 1.3]}}}, "in_rev-vdW-DF2": {"apart": {"CHOH*": "C to 2 Pt", "CH*": "C to 3 Pt", "OH*": "O to 2 Pt"}, "along_the_path": {"before": {"eV_against_the_top_on_the_structures_mesh": -0.89, "parting_C1–O3_Å": 1.37, "bonded": "C to 2 Pt"}, "top": {"eV_against_the_top_on_the_structures_mesh": 0.0, "parting_C1–O3_Å": 2.22, "bonded": "C to 2 Pt; O to 1 Pt"}, "after": {"eV_against_the_top_on_the_structures_mesh": -0.69, "parting_C1–O3_Å": 3.4, "bonded": "C to 3 Pt; O to 1 Pt"}}, "at_the_top": {"bonds_to_the_slab_Å": {"C1–Pt(s)": [1.93, 1.93], "O3–Pt(s)": [2.05]}, "own_bonds_Å": {"C1–H2": 1.1, "O3–H4": 0.98}, "bader_charge_e": -0.32, "bader_charges_e": {"C1": -0.12, "H2": 0.14, "O3": -0.88, "H4": 0.53}, "work_function_eV": {"clean": 5.95, "with_it": 5.67}, "d_band_centre_of_the_bonded_atoms_when_clean_eV": -2.18, "largest_move_of_a_slab_atom_Å": 0.17, "wavenumbers_cm-1": "298i 130 150 437 493 566 612 742 804 870 3050 3584", "structure_Å": "C1 0.00 0.00 1.38; H2 -0.24 -0.05 2.45; O3 2.10 0.22 2.06; H4 2.15 1.14 2.38; Pt(s) 0.25 -1.43 0.12; Pt(s) -0.09 1.46 0.13; Pt(s) 2.64 0.31 0.09"}}, "run_times": ["a search for a fragment's poses with the learned potential PET-MAD (80 atoms): 166 s on 16 vCPUs (AMD EPYC).", "a search for a step's saddles with the learned potential PET-MAD (80 atoms): 1,571 s on 16 vCPUs (AMD EPYC).", "rev-vdW-DF2 search for a saddle and its ends in our DFT code, with the learned potential PET-MAD choosing the steps (80 atoms): 1,265 s on 16 vCPUs (AMD EPYC).", "rev-vdW-DF2 relaxation of a slab in our DFT code (76 atoms): 85 s on 16 vCPUs (Intel Xeon).", "rev-vdW-DF2 single point on a slab in our DFT code, with a search for lower electronic states, 3 runs (76 to 80 atoms): 46 to 755 s each on 16 vCPUs (AMD EPYC, Intel Xeon).", "r²SCAN+rVV10 single point on a slab in our DFT code, with a search for lower electronic states, 2 runs (76 to 80 atoms): 208 to 279 s each on 16 vCPUs (AMD EPYC).", "optB88-vdW single point on a slab in our DFT code, with a search for lower electronic states, 2 runs (76 to 80 atoms): 71 to 149 s each on 16 vCPUs (AMD EPYC, Intel Xeon).", "RPBE single point on a slab in our DFT code, with a search for lower electronic states, 2 runs (76 to 80 atoms): 63 to 78 s each on 16 vCPUs (AMD EPYC).", "searches for saddles and their ends with a learned potential, and not DFT (80 atoms): 6 s on one shared H100.", "rev-vdW-DF2 force constants of an adsorbate by finite differences in our DFT code (80 atoms): 602 s on 16 vCPUs (AMD EPYC)."]}